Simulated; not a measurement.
{"formula": "RbPbTaO4", "space_group": "P2_1/m", "property": "effective masses", "method": {"name": "r²SCAN without spin–orbit coupling or phonons, as the bare bands' conductivity masses, averaged over each edge's carriers at 300 K", "program": "The DFT code and BoltzTraP2 26.3.1", "known_error": "We have no test on bands as narrow as its holes', whose masses depend strongly on the functional, and whose real carriers often hop as small polarons, while in our tests the electrons' masses of 12 semiconductors were 8% off HSE06's."}, "notes": ["A carrier's mass is the harmonic mean over directions.", "The distance to the next band is the least at one k-point, among the states within 0.1 eV of the edge.", "Spin–orbit coupling on its heavy atoms can change the masses markedly.", "Values are capped at 50 mₑ. A heavier mass is only rough, and the interpolation's noise can make it far too light.", "Coordinates of k are in the reciprocal axes of the conventional cell.", "The remaining notes are on the crystal's structure and ground state.", "In a wide-gap oxide of Ti, V, Nb, Ta, Mo or W, the gap in r²SCAN is typically 0 to 15% below the measured edge of absorption, by our tests.", "With spin–orbit coupling a gap in r²SCAN is usually too narrow, so it needn't be nearer the real one than the gap without."], "caution": "Some of these results are doubtful; see the notes after them.", "structure": {"cell": {"a": 6.759, "b": 6.305, "c": 8.079, "beta": 115.45}, "sites": [["Rb", "2e", 0.192, 0.25, 0.4637], ["Pb", "2e", 0.333, 0.25, 0.0553], ["Ta", "2e", 0.7834, 0.25, 0.7939], ["O", "2e", 0.937, 0.25, 0.6581], ["O", "2e", 0.9899, 0.25, 0.0389], ["O", "4f", 0.3972, 0.5099, 0.2583]], "relaxed_in": "r²SCAN", "starting_structure": "a calculated one from the Alexandria database"}, "values": {"electron_mass_mₑ": 0.93, "electron_masses_by_direction_mₑ": {"along a": 0.55, "along b": 0.72, "normal to the ab plane": "over 50"}, "electron_density_of_states_mass_mₑ": 3.6, "effective_density_of_conduction_states_at_300_K_per_cm3": 1.7e+20, "conduction_bottom_at": "near k = (0.5, 0.25, 0)", "distance_to_the_next_conduction_band_eV": 0.32, "hole_mass_mₑ": 4.0, "hole_masses_by_direction_mₑ": {"at 5° from a": 1.8, "at 5° from the normal to the ab plane": 10, "along b": 12}, "hole_density_of_states_mass_mₑ": 6.4, "effective_density_of_valence_states_at_300_K_per_cm3": 4.1e+20, "valence_top_at": "near k = (0.5, 0.25, 0)", "distance_to_the_next_valence_band_eV": 0.0}, "ground_state": {"method": "r²SCAN", "program": "dft", "energy_above_hull_meV_per_atom": 112, "magnetic_order": "none"}, "notes_on_the_results": {"notes": ["Electrons, whose edge lies at a point near k = (0.5, 0.25, 0): 0.55 mₑ along a, 0.72 along b and 74 normal to the ab plane, with a harmonic mean of 0.93. Their density-of-states mass, with all bands and valleys, is 3.55 mₑ. At the edge's own wavevector, the next band lies 0.70 eV higher. Among the states within 0.1 eV of the edge, that vertical distance falls to about 0.32 eV.", "HSE06 puts the conduction bottom near k = (0.5, 0.29, −0.5), so the electrons' masses may differ from these.", "HSE06 puts the valence top at zone-boundary point k = (0.5, 0, 0), so the holes' masses may differ from these."]}, "run_times": {"this_property": ["r²SCAN single point with band energies, 6 runs (14 atoms, 30 k-points): from 8 s (bands at 53 k-points) to 22 s (bands at 320 k-points) on 16 vCPUs (Intel Xeon), summing to 1.7 min.", "r²SCAN single point with band energies (14 atoms, 30 k-points, bands at 2 k-points): 8 s on 4 vCPUs (Intel Xeon).", "BoltzTraP2, band interpolation and Boltzmann transport (14 atoms, 7 bands, 737 irreducible k-points): 22 s on 4 vCPUs (AMD EPYC).", "Together these used 29 vCPU-minutes."]}}